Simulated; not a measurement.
{"formula": "Ca(AsF6)F", "space_group": "P-1", "property": "electric field gradients and quadrupole couplings", "method": {"name": "r²SCAN", "program": "dft", "known_error": "In our tests on 74 crystals, 83 quadrupole couplings of various elements lay typically 10% from the measured ones, and within 25% four times in five, though small ones can be far off."}, "notes": ["The gradients are for atoms at rest. Vzz is the tensor's principal value of largest size. A coupling is the size of eQVzz/h, for the isotope's tabulated quadrupole moment Q (Stone, IAEA, INDC(NDS)-0833, 2021). A site's number counts its element's sites in the structure's order.", "The remaining notes are on the crystal's structure and ground state.", "The gap of a halide in r²SCAN is typically 25 to 35% too narrow, by our tests."], "caution": "Some of these results are doubtful; see the notes after them.", "values": {"sites": {"Ca": {"Vzz_1e21_V_per_m2": 2.88, "asymmetry": 0.29, "isotope": "43Ca", "quadrupole_coupling_size_MHz": 2.84, "highest_NQR_line_MHz": 0.603}, "As": {"Vzz_1e21_V_per_m2": -5.76, "asymmetry": 0.17, "Vzz_axis": "towards a neighbouring F", "isotope": "75As", "quadrupole_coupling_size_MHz": 43.3, "highest_NQR_line_MHz": 21.8}, "F1": {"Vzz_1e21_V_per_m2": 20.4, "asymmetry": 0.09}, "F2": {"Vzz_1e21_V_per_m2": 20.1, "asymmetry": 0.07}, "F3": {"Vzz_1e21_V_per_m2": 19.9, "asymmetry": 0.04}, "F4": {"Vzz_1e21_V_per_m2": -2.47, "asymmetry": 0.97}, "F5": {"Vzz_1e21_V_per_m2": 21.3, "asymmetry": 0.04}, "F6": {"Vzz_1e21_V_per_m2": 19.9, "asymmetry": 0.02}, "F7": {"Vzz_1e21_V_per_m2": 19.2, "asymmetry": 0.08}}}, "structure": {"cell": {"a": 4.507, "b": 7.399, "c": 7.159, "alpha": 75.01, "beta": 85.72, "gamma": 78.1}, "sites": [["Ca", "2i", 0.2203, 0.1572, 0.3344], ["As", "2i", 0.3224, 0.3141, 0.8113], ["F", "2i", 0.057, 0.1927, 0.9435], ["F", "2i", 0.0772, 0.5324, 0.8036], ["F", "2i", 0.1729, 0.3059, 0.5955], ["F", "2i", 0.2663, 0.9025, 0.593], ["F", "2i", 0.4119, 0.5635, 0.3111], ["F", "2i", 0.4314, 0.9023, 0.1898], ["F", "2i", 0.4622, 0.3114, 0.0337]], "relaxed_in": "r²SCAN", "starting_structure": "a guess, made by putting other elements into another crystal's structure, and relaxing or resizing it with learned potentials"}, "ground_state": {"method": "r²SCAN", "program": "dft", "energy_above_hull_meV_per_atom": 4, "magnetic_order": "none"}, "notes_on_the_results": {"notes": ["By Löwdin's projections, As's p orbital along the axis of Vzz holds 0.56 electrons, and the two across it 0.56 each on average. These counts move charge from anions to cations, so they compare only between sites with like neighbours, and to about 0.03 electron. In our tests an imbalance of under 0.2 electron followed the gradient poorly.", "Where the asymmetry is near 1, Vzz's sign and axis say little."]}, "run_times": {"this_property": ["r²SCAN single point with electric field gradients (18 atoms, 192 k-points): 11 s on 16 vCPUs (AMD EPYC).", "r²SCAN single point (18 atoms, 192 k-points): 15 s on 16 vCPUs (AMD EPYC).", "Together these used 6.9 vCPU-minutes."]}}